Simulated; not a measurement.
{"material": "amorphous SiO₂/largely crystalline HfO₂ with an oxide layer of Gd, at 10.9×10¹⁴ cations/cm²", "family": "thinner and thicker dipole layers between amorphous silica and largely crystalline hafnia", "design": {"dopant": "Gd", "codopant": null, "share": 50, "cations": 12}, "added_cations_1e14_per_cm2": {"Gd": 10.88}, "method": "Learned potentials made this structure. NEP89 quenched the two films, and PET-MAD relaxed them, and then, with every mass set to 25 u, melted the middle of the stack at 5000 K, held it at 3200 K for 4.5 ps, cooled it to 1400 K in 9 ps and then to 100 K, and relaxed it. r²SCAN in VASP at 420 eV (PAW, Γ point, dipole correction) then relaxed it for up to 12 steps, towards 0.12 eV/Å. Atoms tagged 0 stayed where the potentials put them, and those tagged 2 moved as one body. A threshold shift is the vacuum step of a blank, which is the same stack with a layer of HfO₂, less this stack's. The learned potential is poor for open 4f shells, so it melted Y in place of Gd, and only the DFT relaxation tells the two apart. There Gd is trivalent, with its 4f electrons held in the core, so their levels are left out of the gap. Our DFT code has no PAW file of Eu, Gd or Yb with 4f in the core, so VASP calculated these cells. The undoped ones are our DFT code's. The blank's layer has as many cations as this one. What HSE06 adds to the blank is taken from a blank with eight. No cell was tested for whether bonds still join the silica to the hafnia.", "check_against_measurements": "At this dose the method failed its check. With La, Al and Y, mean shifts from the blank were 0.37 V off, where predicting no shift gives 0.29, though the three came out in the measured order. From the stack with no layer, which wasn't the check's zero, they were 0.20 V off. The measured values were interpolated or scaled from other doses, and the other elements and quantities are unchecked at this one. Measured with Gd alone, in other stacks: about −0.35 V from a cap of unknown dose, though +0.11 V without the gate's silicon overlayer (Caraveo-Frescas et al., Applied Physics Letters, 2012).", "limits": "There is no silicon channel, gate metal or fixed charge, and the layer was put at the interface by hand. The potentials have no explicit long-range electrostatics. PET-MAD's energies favour large dipoles more than r²SCAN's do, so it probably exaggerates differences between layers. The slab's free faces can set its gap. The melt's height is fixed by an assumed volume for each oxide, which the added thickness mostly repeats.", "note": "This is one small glass. Its step scatters from glass to glass by 0.6 to 1.2 V, depending on the layer, so only the mean of many is a prediction. A state's shares are of its weight inside VASP's PAW spheres, and another division would give other shares.", "zero_of_the_shifts": "The blank only adds HfO₂ to HfO₂, which should shift nothing, yet its vacuum step lies 0.41 ± 0.05 V from that of the stack with no layer, for an unknown cause. So the zero of these shifts is unsure by about that much, and those from the blank were mostly more negative than the measured ones.", "threshold_shift_of_all_cells_V": {"mean": -0.701, "standard_error": 0.078, "cells": 128, "mean_from_the_stack_with_no_layer": -0.291}, "r2SCAN": {"vacuum_step_hafnia_less_silica_eV": -1.445, "slab_gap_eV": 3.942, "highest_filled_state_shares": {"O": 0.96, "Si": 0.01, "Hf": 0.0, "Gd": 0.03}, "lowest_empty_state_shares": {"O": 0.15, "Si": 0.0, "Hf": 0.82, "Gd": 0.03}, "threshold_shift_V": -0.401, "largest_force_left_eV_per_angstrom": 0.456, "dopants": {"Gd": {"effective_coordination_number": 5.16, "oxygen_bond_angstrom": 2.286, "share_of_its_oxygens_on_Si": 0.32, "share_of_its_oxygens_on_Hf": 0.47}}, "Si_O_Si_bridges": 43, "oxygens_on_one_Si": 10, "O_O_bonds": 0}, "structure_from_the_learned_potentials": {"cell_angstrom": [10.5, 10.5, 31.0], "elements": "O O Si O O O O Si Si O O Si O O O Si O O Si Si Si O O Si O O O Si O O Si Si O O O O O Si Si O O O Si Si O O Si O O Si O O O O O O O O O Si O Si Si O O O O Si Si O O Si O Hf O Hf O Hf Hf O O Hf Hf O O O O Hf O O O O O O O Hf O Hf O Hf O Hf O O Hf O O Hf O O O Hf O Hf O O O O O Hf O O O Hf O O O O Hf Hf O Hf Hf Hf O O O Hf O O O O O Hf O O O O O Gd O O Gd O O Gd Gd Gd Gd O Gd Gd O Gd Gd O O O O O O Gd Gd O", "tags": "011101000101001110010010000011001100010010101110111010100001101011110111112211121121222211222112111112122111222222221111121112121221121222211222111111111111111111111111111111", "positions_angstrom": [[2.293, 9.936, 7.382], [7.888, 0.619, 10.261], [5.068, 7.9, 12.207], [2.674, 5.369, 11.049], [10.026, 10.475, 7.587], [8.758, 4.845, 11.461], [7.614, 9.796, 6.278], [3.198, 8.731, 6.787], [0.568, 2.601, 8.855], [4.239, 1.537, 12.817], [9.346, 1.275, 5.49], [4.094, 0.26, 11.748], [1.461, 1.271, 8.862], [9.196, 4.045, 5.621], [6.222, 3.255, 12.291], [6.471, 6.595, 9.962], [5.393, 7.686, 10.575], [6.15, 9.936, 8.434], [1.002, 10.329, 8.281], [6.077, 9.485, 16.864], [3.392, 6.002, 7.663], [3.493, 7.612, 7.94], [6.793, 10.481, 17.993], [0.441, 7.893, 5.987], [5.853, 1.203, 6.472], [0.282, 7.858, 7.628], [1.754, 5.787, 7.73], [6.083, 5.442, 6.929], [9.689, 7.018, 12.411], [5.28, 0.353, 10.7], [0.398, 6.431, 8.439], [9.341, 2.633, 6.41], [8.029, 7.069, 10.16], [3.958, 3.128, 10.73], [2.081, 8.043, 5.715], [0.166, 2.857, 7.313], [4.703, 9.292, 6.305], [3.024, 4.215, 9.956], [6.062, 10.117, 6.817], [10.09, 9.16, 5.406], [3.945, 6.858, 12.772], [6.029, 2.026, 8.933], [2.982, 5.574, 12.639], [9.2, 10.286, 6.182], [1.02, 9.369, 9.586], [1.569, 3.702, 9.473], [1.22, 9.924, 11.095], [9.614, 5.577, 7.843], [10.36, 0.3, 11.374], [4.598, 3.072, 12.238], [9.792, 2.403, 9.843], [6.267, 6.156, 8.372], [1.712, 5.789, 13.633], [4.55, 5.86, 6.462], [2.588, 0.353, 11.199], [10.116, 6.56, 5.475], [7.469, 5.895, 6.156], [5.995, 3.833, 6.933], [8.076, 2.392, 7.39], [6.408, 0.583, 9.596], [6.398, 7.72, 13.03], [9.087, 5.544, 6.266], [9.186, 1.372, 10.968], [3.85, 4.76, 8.633], [1.414, 8.773, 12.154], [7.58, 5.034, 13.672], [4.343, 9.378, 12.565], [9.269, 6.402, 10.992], [6.465, 2.39, 7.415], [8.818, 2.045, 12.382], [0.103, 6.419, 10.018], [7.214, 4.585, 12.143], [6.361, 4.594, 21.935], [8.152, 0.846, 21.504], [4.648, 0.51, 23.585], [8.14, 1.772, 25.164], [1.237, 9.722, 19.932], [1.041, 5.866, 21.374], [3.049, 3.462, 20.14], [6.386, 2.923, 25.593], [0.891, 7.118, 19.652], [8.903, 0.424, 18.08], [9.886, 4.357, 24.061], [2.663, 1.829, 21.232], [4.647, 5.76, 23.579], [9.893, 0.481, 25.538], [1.136, 0.515, 23.58], [4.642, 7.019, 25.161], [10.403, 1.832, 18.517], [9.706, 9.054, 18.033], [9.896, 8.172, 25.591], [8.143, 8.488, 23.778], [4.645, 8.486, 23.772], [6.402, 1.908, 21.62], [3.381, 7.207, 18.157], [4.641, 1.772, 25.164], [8.003, 4.573, 19.974], [4.691, 5.934, 21.565], [9.953, 3.44, 15.184], [6.382, 3.278, 20.125], [4.681, 1.989, 19.775], [1.138, 1.772, 25.162], [0.594, 0.093, 14.425], [1.137, 3.239, 23.771], [1.139, 7.023, 25.158], [8.379, 7.29, 19.71], [9.84, 4.609, 21.801], [9.751, 3.344, 19.884], [6.396, 0.481, 25.535], [4.64, 3.234, 23.769], [2.889, 5.73, 25.523], [9.893, 9.609, 24.064], [8.136, 5.765, 23.58], [2.888, 4.353, 24.058], [8.137, 3.238, 23.773], [1.131, 5.763, 23.578], [2.684, 1.798, 16.119], [2.922, 4.635, 21.917], [6.382, 9.924, 21.842], [9.952, 8.548, 20.183], [8.426, 10.048, 20.007], [2.89, 8.17, 25.589], [2.9, 9.919, 22.018], [4.586, 0.533, 21.388], [2.184, 8.529, 15.251], [6.391, 5.73, 25.537], [3.019, 7.077, 21.194], [6.39, 8.171, 25.594], [2.775, 8.304, 19.649], [6.396, 9.605, 24.066], [8.148, 0.514, 23.582], [1.154, 0.516, 21.501], [8.14, 6.022, 21.38], [6.389, 4.356, 24.063], [10.002, 1.835, 21.351], [9.888, 2.924, 25.591], [2.89, 0.48, 25.531], [8.142, 7.02, 25.165], [2.889, 2.921, 25.589], [7.649, 5.778, 16.876], [9.934, 9.81, 21.954], [1.142, 8.489, 23.767], [9.886, 5.731, 25.533], [2.893, 9.605, 24.064], [9.511, 6.936, 15.16], [2.962, 3.365, 18.184], [6.114, 3.449, 17.887], [1.131, 5.546, 16.619], [6.988, 9.048, 15.632], [6.576, 8.825, 19.786], [1.156, 4.258, 20.037], [8.5, 1.4, 16.362], [0.418, 8.406, 13.937], [9.727, 4.31, 18.027], [3.811, 4.206, 13.103], [5.58, 5.909, 17.815], [2.84, 0.067, 14.907], [2.861, 6.679, 15.995], [9.951, 5.246, 13.84], [9.913, 7.116, 21.725], [7.008, 6.964, 14.921], [9.756, 6.584, 17.382], [6.248, 7.077, 21.156], [9.48, 1.458, 14.367], [8.091, 3.616, 16.834], [8.021, 2.061, 19.59], [5.922, 8.114, 17.812], [4.687, 10.305, 16.458], [4.742, 4.749, 19.903], [4.985, 6.113, 15.847], [4.401, 9.602, 19.92], [1.099, 3.35, 16.979], [4.461, 1.87, 17.495], [6.288, 5.356, 11.021]]}, "structure_after_r2SCAN": {"cell_angstrom": [10.5, 10.5, 31.0], "elements": "O O Si O O O O Si Si O O Si O O O Si O O Si Si Si O O Si O O O Si O O Si Si O O O O O Si Si O O O Si Si O O Si O O Si O O O O O O O O O Si O Si Si O O O O Si Si O O Si O Hf O Hf O Hf Hf O O Hf Hf O O O O Hf O O O O O O O Hf O Hf O Hf O Hf O O Hf O O Hf O O O Hf O Hf O O O O O Hf O O O Hf O O O O Hf Hf O Hf Hf Hf O O O Hf O O O O O Hf O O O O O Gd O O Gd O O Gd Gd Gd Gd O Gd Gd O Gd Gd O O O O O O Gd Gd O", "tags": "011101000101001110010010000011001100010010101110111010100001101011110111112211121121222211222112111112122111222222221111121112121221121222211222111111111111111111111111111111", "positions_angstrom": [[2.293, 9.936, 7.382], [7.846, 0.582, 10.249], [5.028, 7.856, 12.16], [2.741, 5.389, 10.96], [10.026, 10.475, 7.587], [8.763, 4.777, 11.32], [7.614, 9.796, 6.278], [3.198, 8.731, 6.787], [0.568, 2.601, 8.855], [4.246, 1.496, 12.742], [9.346, 1.275, 5.49], [4.044, 0.232, 11.695], [1.461, 1.271, 8.862], [9.196, 4.045, 5.621], [6.211, 3.114, 12.121], [6.446, 6.549, 9.961], [5.321, 7.607, 10.539], [6.15, 9.936, 8.434], [1.002, 10.329, 8.281], [6.178, 9.311, 16.343], [3.392, 6.002, 7.663], [3.493, 7.612, 7.94], [6.68, 10.259, 17.618], [0.441, 7.893, 5.987], [5.853, 1.203, 6.472], [0.282, 7.858, 7.628], [1.754, 5.787, 7.73], [6.083, 5.442, 6.929], [9.622, 6.923, 12.376], [5.205, 0.299, 10.629], [0.398, 6.431, 8.439], [9.341, 2.633, 6.41], [7.993, 7.057, 10.145], [3.9, 3.05, 10.65], [2.081, 8.043, 5.715], [0.166, 2.857, 7.313], [4.703, 9.292, 6.305], [3.013, 4.188, 9.911], [6.062, 10.117, 6.817], [10.09, 9.16, 5.406], [3.902, 6.842, 12.776], [6.029, 2.026, 8.933], [3.021, 5.516, 12.548], [9.2, 10.286, 6.182], [0.961, 9.406, 9.626], [1.529, 3.718, 9.489], [1.126, 9.934, 11.153], [9.614, 5.577, 7.843], [10.261, 0.342, 11.445], [4.595, 2.998, 12.13], [9.754, 2.378, 9.761], [6.267, 6.156, 8.372], [1.722, 5.612, 13.5], [4.55, 5.86, 6.462], [2.499, 0.36, 11.259], [10.116, 6.56, 5.475], [7.469, 5.895, 6.156], [5.995, 3.833, 6.933], [8.076, 2.392, 7.39], [6.372, 0.574, 9.582], [6.372, 7.674, 12.946], [9.087, 5.544, 6.266], [9.116, 1.409, 10.889], [3.85, 4.76, 8.633], [1.334, 8.831, 12.263], [7.589, 4.801, 13.577], [4.28, 9.334, 12.499], [9.232, 6.356, 10.938], [6.465, 2.39, 7.415], [8.718, 2.243, 12.198], [0.095, 6.424, 10.01], [7.251, 4.408, 12.024], [6.252, 4.262, 21.514], [8.038, 0.501, 21.086], [4.543, 0.169, 23.131], [8.035, 1.43, 24.71], [1.126, 9.364, 19.543], [0.946, 5.518, 20.944], [2.947, 3.107, 19.717], [6.281, 2.582, 25.139], [0.797, 6.774, 19.226], [8.84, 0.133, 17.747], [9.781, 4.016, 23.608], [2.546, 1.463, 20.783], [4.542, 5.418, 23.126], [9.788, 0.14, 25.084], [1.032, 0.174, 23.127], [4.537, 6.678, 24.708], [10.384, 1.414, 18.26], [9.616, 8.758, 17.684], [9.791, 7.831, 25.137], [8.038, 8.146, 23.324], [4.54, 8.145, 23.319], [6.304, 1.559, 21.226], [3.42, 6.854, 17.92], [4.536, 1.43, 24.71], [7.902, 4.224, 19.58], [4.568, 5.573, 21.127], [9.892, 3.056, 14.838], [6.292, 2.925, 19.728], [4.596, 1.651, 19.413], [1.033, 1.431, 24.709], [0.413, -0.115, 14.451], [1.032, 2.898, 23.318], [1.034, 6.681, 24.704], [8.31, 6.941, 19.3], [9.733, 4.267, 21.373], [9.649, 2.99, 19.513], [6.292, 0.14, 25.082], [4.535, 2.892, 23.316], [2.784, 5.389, 25.07], [9.788, 9.268, 23.611], [8.031, 5.424, 23.127], [2.784, 4.011, 23.605], [8.032, 2.897, 23.32], [1.026, 5.422, 23.124], [2.644, 1.394, 15.794], [2.822, 4.279, 21.486], [6.264, 9.566, 21.391], [9.854, 8.228, 19.791], [8.314, 9.69, 19.609], [2.785, 7.828, 25.136], [2.797, 9.555, 21.564], [4.483, 0.186, 20.956], [2.045, 8.206, 15.166], [6.286, 5.389, 25.083], [2.891, 6.727, 20.832], [6.285, 7.83, 25.141], [2.681, 7.988, 19.324], [6.291, 9.264, 23.613], [8.043, 0.173, 23.129], [1.037, 0.194, 21.066], [8.033, 5.676, 20.943], [6.284, 4.015, 23.61], [9.89, 1.483, 20.986], [9.783, 2.582, 25.137], [2.785, 0.139, 25.078], [8.037, 6.678, 24.712], [2.784, 2.58, 25.135], [7.583, 5.516, 16.704], [9.834, 9.458, 21.527], [1.037, 8.148, 23.314], [9.782, 5.39, 25.08], [2.788, 9.264, 23.61], [9.436, 6.588, 15.042], [2.918, 3.048, 17.785], [6.044, 3.113, 17.539], [1.042, 5.1, 16.291], [7.317, 9.039, 15.238], [6.466, 8.489, 19.262], [1.05, 3.911, 19.628], [8.418, 1.163, 16.125], [0.166, 8.229, 13.987], [9.601, 3.85, 17.648], [3.871, 4.166, 12.991], [5.503, 5.57, 17.541], [2.744, -0.334, 14.56], [2.774, 6.281, 15.72], [10.007, 4.954, 13.677], [9.822, 6.755, 21.294], [7.024, 6.78, 14.817], [9.72, 6.182, 17.22], [6.101, 6.676, 20.571], [9.216, 1.092, 14.067], [7.943, 3.38, 16.325], [7.947, 1.701, 19.247], [5.986, 7.844, 17.114], [4.775, 10.018, 15.853], [4.63, 4.357, 19.518], [4.921, 5.685, 15.552], [4.287, 9.295, 19.459], [1.014, 2.858, 16.6], [4.433, 1.471, 17.127], [6.298, 5.277, 10.985]]}, "run_times": ["melt and quench of 2 cells with the learned potential PET-MAD, 64 runs (174 atoms): 2,160 to 6,438 s each on 4 vCPUs (AMD EPYC, Intel Xeon).", "r²SCAN relaxation in VASP, 128 runs (174 atoms): 1,332 to 7,507 s each on 16 vCPUs (AMD EPYC, Intel Xeon).", "HSE06 single point in VASP, 4 runs (174 atoms): 1,498 to 1,744 s each on 16 vCPUs (AMD EPYC)."]}